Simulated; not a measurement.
{"formula": "LaCuOSe", "space_group": "P4/nmm", "property": "surface energy and band edges", "of": {"face": "(1 0 2)", "termination": "CuO, with Se at 0.50 Å beneath it as cut"}, "method": {"name": "r²SCAN on a slab, with HSE06 for the band edges that are marked so", "program": "dft", "known_error": "In our tests on ten faces, ionisation energies were on average 0.4 eV off in HSE06 and 0.8 in r²SCAN, and up to 1.1 and 1.7 too low (MgO), and seven faces' affinities 0.3 and 0.4 eV off on average, and up to 0.9 and 1.2; the surface energy is untested."}, "notes": ["The band edges are the crystal's own, and leave out the face's states in the gap.", "The cut breaks 8.2 La–Se (3.33 Å), 4.1 Cu–Se (2.51 Å) and 4.1 La–O (2.38 Å) bonds per nm², besides 4.1 Cu–Cu (2.87 Å) contacts, for the two new faces together.", "The slab is bare and stoichiometric. A learned potential (PET-OMat) chose its cut and starting positions, from which r²SCAN relaxed it, with its middle held. A reconstruction may have been missed.", "The remaining notes are on the crystal's structure and ground state.", "r²SCAN puts Cu's and Ag's filled d levels too high, so such a compound's gap is typically 0.6 to 1.1 eV too narrow, and can close."], "values": {"surface_energy_J_per_m2": 0.6, "ionisation_energy_eV": 3.91, "electron_affinity_eV": 2.07, "ionisation_energy_hse06_eV": 4.44, "electron_affinity_hse06_eV": 1.73, "gap_at_face_eV": 1.57, "filled_surface_states_above_valence_top_eV": 0.27, "tensile_surface_stress_averaged_over_directions_N_per_m": 1.2, "outer_atoms_move_out_from_slab_middle_A": {"Cu": -0.62, "O": -0.04}}, "structure": {"origin_choice": 2, "cell": {"a": 4.057, "c": 8.815}, "sites": [["La", "2c", 0.25, 0.25, 0.3596], ["Cu", "2a", 0.75, 0.25, 0], ["O", "2b", 0.75, 0.25, 0.5], ["Se", "2c", 0.25, 0.25, 0.8331]], "relaxed_in": "r²SCAN", "starting_structure": "a measured one from the Crystallography Open Database", "slab": {"atoms": 48, "thickness_A": 17.9, "surface_cell": {"a": 4.06, "b": 11.98, "gamma": 90.0}}}, "ground_state": {"method": "r²SCAN", "program": "dft", "energy_above_hull_meV_per_atom": 0, "magnetic_order": "none"}, "run_times": {"this_property": ["The learned potential PET-OMat, first guess at the structure, which DFT may not use (8 atoms): 11 s on 4 vCPUs (Intel Xeon).", "The learned potential PET-OMat, screening and relaxations of candidate slabs, 3 runs (at most 128 atoms): from 40 s (1 face) to 2.3 min (12 faces) on 16 vCPUs, summing to 3.7 min.", "r²SCAN relaxation in a fixed cell, 6 runs (cell with vacuum): from 19 s (32 atoms, 9 k-points, 5 steps) to 40 s (48 atoms, 8 k-points, 5 steps) on 16 vCPUs (AMD EPYC), summing to 2.7 min.", "r²SCAN single point, 9 runs: from 8 s (8 atoms, 90 k-points) to 65 s (32 atoms, 16 k-points, cell with vacuum) on 4 vCPUs (AMD EPYC), summing to 4.6 min.", "r²SCAN single point, 3 runs (cell with vacuum): from 21 s (40 atoms, 15 k-points) to 34 s (48 atoms, 16 k-points) on 16 vCPUs (AMD EPYC), summing to 88 s.", "r²SCAN single point with band energies, 3 runs (cell with vacuum): from 51 s (40 atoms, 15 k-points, bands at 26 k-points) to 92 s (48 atoms, 16 k-points, bands at 28 k-points) on 16 vCPUs (AMD EPYC), summing to 3.5 min.", "r²SCAN single point with band energies, 2 runs (8 atoms, bands at 1 k-point): 7 s (64 k-points) and 7 s (75 k-points) on 4 vCPUs (AMD EPYC).", "HSE06 single point with band energies (8 atoms, 64 k-points, bands at 2 k-points): 21 s on 16 vCPUs (Intel Xeon).", "HSE06 single point, 3 runs (cell with vacuum): from 5.5 min (24 atoms, 6 k-points) to 14 min (32 atoms, 6 k-points) on 16 vCPUs (AMD EPYC), summing to 30 min.", "Together these used 12 vCPU-hours.", "These runs were for 3 cuts of its faces together."]}}